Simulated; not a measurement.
{"formula": "C8H6N6O5", "space_group": "P-1", "property": "refractive index and optical absorption", "method": {"name": "r²SCAN+rVV10 by independent particles, moved to HSE06's gap, without excitons, local fields, phonons or spin–orbit coupling", "program": "dft", "known_error": "In our tests on three crystals of molecules or rare-gas atoms the refractive index was 6 to 9% too high, partly because their relaxed cells are denser than the measured ones."}, "notes": ["Local fields, which are strong in a molecule or a molecular ion, would lower the index most along its bonds, and can halve the birefringence, though they hardly changed a carbonate's.", "The onsets rest on HSE06's gap, which is too narrow in such crystals, and leave out excitons, which lower a real edge and so take back much of that error, or reverse it. In our two tests, that gap lay 0.3 and 0.4 eV above the measured edge of absorption.", "Coordinates of k are in the reciprocal axes of the conventional cell.", "The remaining notes are on the crystal's structure and ground state.", "In a crystal of molecules, the gap in r²SCAN+rVV10 was typically 35 to 45% narrower than by G₀W₀ in our tests."], "values": {"refractive_index_at_long_wavelengths": 1.81, "electronic_permittivity": 3.27, "refractive_index_at_589_nm": 1.87, "refractive_index_at_589_nm_by_polarisation": {"at 16° from a": 1.57, "at 24° from c": 1.96, "at 22° from b": 2.04}, "birefringence_at_long_wavelengths": 0.414, "birefringence_at_589_nm": 0.474, "abbe_number": 17, "onset_of_direct_absorption_at_1_per_μm_eV": 3.88, "onset_above_band_gap_eV": 0.06, "onset_of_direct_absorption_at_10_per_μm_eV": 3.97, "direct_absorption_at_589_nm_per_μm": 0, "efficiency_of_an_ideal_solar_cell_0.5_μm_thick_by_direct_absorption_percent": 0.1}, "structure": {"cell": {"a": 6.81, "b": 8.408, "c": 10.165, "alpha": 84.6, "beta": 74.84, "gamma": 62.98}, "sites": [["C", "2i", 0.1449, 0.1446, 0.1828], ["C", "2i", 0.1536, 0.5549, 0.7209], ["C", "2i", 0.178, 0.0398, 0.2988], ["C", "2i", 0.1998, 0.0705, 0.0546], ["C", "2i", 0.2601, 0.1878, 0.4484], ["C", "2i", 0.2631, 0.8549, 0.2791], ["C", "2i", 0.2813, 0.887, 0.0428], ["C", "2i", 0.3111, 0.777, 0.1533], ["H", "2i", 0.1687, 0.1554, 0.9677], ["H", "2i", 0.209, 0.2145, 0.5577], ["H", "2i", 0.234, 0.3112, 0.3939], ["H", "2i", 0.2659, 0.597, 0.6473], ["H", "2i", 0.3746, 0.6344, 0.1416], ["H", "2i", 0.4369, 0.0898, 0.4171], ["O", "2i", 0.1167, 0.1144, 0.4223], ["O", "2i", 0.288, 0.5981, 0.3893], ["O", "2i", 0.3226, 0.9054, 0.8108], ["O", "2i", 0.3676, 0.7752, 0.4829], ["O", "2i", 0.3554, 0.6548, 0.9048], ["N", "2i", -0.0008, 0.4059, 0.8488], ["N", "2i", 0.0454, 0.3324, 0.1981], ["N", "2i", 0.1401, 0.43, 0.1177], ["N", "2i", 0.1841, 0.3908, 0.7492], ["N", "2i", 0.3086, 0.735, 0.3929], ["N", "2i", 0.3249, 0.8094, 0.9097]], "relaxed_in": "r²SCAN+rVV10", "starting_structure": "a measured one from the Crystallography Open Database"}, "ground_state": {"method": "r²SCAN+rVV10", "program": "dft", "energy_above_hull_meV_per_atom": 567, "magnetic_order": "none"}, "notes_on_the_results": {"notes": ["Every transition is moved up by 0.98 eV, which makes the least direct gap 3.88 eV, as in HSE06. The band gap in HSE06 is 3.83 eV, and without phonons nothing is absorbed between the two.", "The transition across r²SCAN+rVV10's least direct gap, at a point near k = (0, 0.01, 0.32), is weak: its Kane energy 2|p|²/m is 0.09 eV, as a mean over polarisations. The first transition at that point whose mean Kane energy is 1 eV or more lies 1.67 eV higher. But absorption is strong just above that gap, so the transition across the least direct gap doesn't describe the edge.", "Some polarisation reaches 1 per μm at 3.88 eV, and at 4.30 eV all of them do, a spread of 0.42 eV. The first polarisation lies at 25° from c and the last at 13° from a, 87° apart.", "Up to 11 eV, the mean ε₂, smoothed by 0.1 eV, has 5 peaks, of which the lowest in energy and the most prominent are 2.8 at 4.3 eV, 5.6 at 5.7 eV, 2.0 at 6.8 eV and 1.7 at 8.2 eV.", "The remaining notes are on the crystal's structure and ground state.", "Its volume ends 6% smaller than in the measured structure from which it began. The calculation leaves out thermal and zero-point expansion."]}, "run_times": {"this_property": ["HSE06 single point with band energies (50 atoms, 24 k-points, bands at 6 k-points): 20 s on 32 vCPUs (AMD EPYC).", "r²SCAN+rVV10 single point with independent-particle optics (50 atoms, 32 k-points, 16-point k-mesh for the optics, 219 bands, k·p interpolation between the k-points): 41 s on 16 vCPUs (AMD EPYC).", "r²SCAN+rVV10 single point with independent-particle optics (50 atoms, 32 k-points, 1 k-point for the optics, 71 empty bands): 33 s on 16 vCPUs (AMD EPYC).", "Together these used 30 vCPU-minutes."]}}